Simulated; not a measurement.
{"formula": "FeRh2Ir", "space_group": "I-4m2", "property": "electric field gradients and quadrupole couplings", "method": {"name": "r²SCAN", "program": "dft", "known_error": "These runs use the DFT code's usual PAW data, as the ground state did."}, "notes": ["The gradients are for atoms at rest. Vzz is the tensor's principal value of largest size. A coupling is the size of eQVzz/h, for the isotope's tabulated quadrupole moment Q (Stone, IAEA, INDC(NDS)-0833, 2021). A site's number counts its element's sites in the structure's order.", "Spin–orbit coupling is left out, which can move the gradients at and beside Ir. In our tests it moved some heavy elements' by next to nothing, and Bi's in Bi₂Se₃ by over half.", "The remaining notes are on the crystal's structure and ground state.", "r²SCAN puts the magnetic metals Cr, Fe and Co too low in energy beside many of their compounds, so one that has been made can seem unstable, most of all where that element is among its competing phases.", "r²SCAN can give a metal moments that are too large, or that the real one lacks, and can choose the wrong order."], "caution": "Some of these results are doubtful; see the notes after them.", "values": {"sites": {"Fe": {"Vzz_1e21_V_per_m2": -1.69, "asymmetry": 0.03}, "Rh1": {"Vzz_1e21_V_per_m2": -2.0, "asymmetry": 0.05}, "Rh2": {"Vzz_1e21_V_per_m2": 1.7, "asymmetry": 0.36}, "Ir": {"Vzz_1e21_V_per_m2": 2.57, "asymmetry": 0.44, "isotope": "191Ir", "quadrupole_coupling_size_MHz": 50.7, "highest_NQR_line_MHz": 26.2}}}, "structure": {"cell": {"a": 3.799, "c": 7.507}, "sites": [["Fe", "2a", 0, 0, 0], ["Rh", "2b", 0, 0, 0.5], ["Rh", "2c", 0, 0.5, 0.25], ["Ir", "2d", 0, 0.5, 0.75]], "relaxed_in": "r²SCAN", "starting_structure": "a calculated one from the Alexandria database"}, "ground_state": {"method": "r²SCAN", "program": "dft", "energy_above_hull_meV_per_atom": 35, "magnetic_order": "antiferromagnetic"}, "notes_on_the_results": {"notes": ["At Ir, a coarser mesh of k-points changes the gradient by 6%.", "By Löwdin's projections in the DFT code, Ir's d orbitals hold 7.96 electrons, and dxy + dx²−y² − (dxz + dyz)/2 − dz² is −0.01, with z along the axis of Vzz. These counts move charge from anions to cations, so they compare only between sites with like neighbours, and to about 0.03 electron. A positive imbalance makes Vzz more positive, but uneven p orbitals, which aren't counted, often outweigh it.", "The gradient at Ir is less sure than the known error says.", "At Fe, Rh1 and Rh2, a coarser mesh of k-points may change the gradient by up to a quarter, or by 0.04 × 10²¹ V/m² where it is small.", "The gradients are those of the magnetic state, whose order, uneven filling of the orbitals or slight distortion can give a site a gradient or an asymmetry that the structure's symmetry forbids. Where it makes a site's atoms differ, the largest is given. Vzz runs from +2.32 to +2.57 at Ir, from −2.00 to −1.22 at Rh1 and from +1.26 to +1.70 at Rh2. An NQR line leaves out the hyperfine field of that order, which would split it.", "The remaining notes are on the crystal's structure and ground state.", "A non-collinear magnetic order, of which none was calculated, is likely to be lower."]}, "run_times": {"this_property": ["r²SCAN single point with electric field gradients (16 atoms, 960 k-points, spin-polarised): 6.3 min on 16 vCPUs (Intel Xeon).", "r²SCAN single point with electric field gradients on a coarser k-mesh as a check (16 atoms, 432 k-points, spin-polarised): 2.2 min on 16 vCPUs (Intel Xeon).", "r²SCAN single point (16 atoms, 432 k-points, spin-polarised): 93 s on 16 vCPUs (AMD EPYC).", "Together these used 2.7 vCPU-hours."]}}